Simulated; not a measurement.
{"formula": "CrHI4", "space_group": "C2/c", "property": "relaxed structure and formation energy", "method": {"name": "r²SCAN+U+rVV10 (U = 1 eV on Cr)", "program": "our DFT code", "known_error": "On oxides and halides with a U in our tests, it missed measured formation enthalpies by 0.03 eV per atom and volumes by 2% on average. Its competing phases and elements may have used any of our builds. Put on one zero, their energies agreed within 0.13 meV per atom in nine of ten, but about one magnetic run in fifty ended in another state."}, "notes": ["A learned potential took the relaxation's first steps, and DFT finished it. No distortion of lower symmetry was looked for, except any that an order of spins or orbitals brings, so the crystal may be unstable against one.", "The values with spin–orbit coupling rest on a further run, with no atom moved and the spins started along c. All the others leave it out. In our tests on six compounds, our DFT code and VASP differed by 0.01 eV per atom on average in the coupling's effect on the formation energy.", "The hull is built from a list of measured and predicted phases of these elements, in the same method. Most of those were relaxed by a learned potential and then loosely by DFT, which in a few left the potential's cell as it was.", "The energies of the metals with a U, and of O₂, F₂ and Cl₂, each have a shift that is fitted to measured formation enthalpies.", "A label such as I1 counts that element's sites, in the structure's order.", "The formation energy is relative to Cr's fitted energy, H₂ molecules and solid I₂.", "Our list of phases has no other structure of this formula, so none was compared.", "In our tests on five chlorides and bromides, the gap in r²SCAN with a U was up to 1.5 eV too narrow.", "With spin–orbit coupling a gap in r²SCAN+U+rVV10 is usually too narrow, so it needn't be nearer the real one than the gap without.", "r²SCAN+U+rVV10 can choose the wrong magnetic order, or give one to a crystal that really has none."], "caution": "Some of these results are doubtful; see the notes after them.", "structure": {"cell": {"a": 6.55, "b": 19.287, "c": 6.958, "beta": 92.73}, "sites": [["Cr", "4e", 0, 0.0502, 0.25], ["H", "4e", 0, 0.646, 0.25], ["I", "8f", 0.233, 0.05, 0.585], ["I", "8f", 0.2446, 0.1528, 0.106]], "relaxed_in": "r²SCAN+U+rVV10 (U = 1 eV on Cr)", "before_relaxation": {"source": "a calculated one from the Alexandria database", "space_group": "C2/c", "cell": {"a": 6.754, "b": 19.959, "c": 7.037, "beta": 93.9}, "sites": [["Cr", "4e", 0, 0.0495, 0.25], ["H", "4e", 0, 0.6407, 0.25], ["I", "8f", 0.2228, 0.0473, 0.5872], ["I", "8f", 0.2409, 0.1491, 0.1188]]}}, "values": {"formation_energy_eV_per_atom": -0.308, "energy_above_hull_meV_per_atom": 69, "band_gap_eV": 1.14, "gap_is_direct": false, "least_direct_gap_eV": 1.16, "density_g_per_cm3": 4.24, "volume_Å3_per_atom": 36.59, "magnetic_order": "ferromagnetic", "kind_of_order_is_decided_in_this_method": false, "net_moment_μB_per_formula_unit": 3.0, "formation_energy_with_spin_orbit_eV_per_atom": -0.296, "band_gap_with_spin_orbit_eV": 0.93, "dimensions_of_bonding": 2, "is_polar": false, "nearest_neighbours_Å": {"H–I": 1.91, "Cr–I": 2.72}, "neighbours": {"Cr": "6 I (2 at 2.72, 2 at 2.75 and 2 at 2.76 Å) [CrI₆ octahedron, angles 87 to 93°]", "H": "2 I at 1.91 Å (172° apart)", "I1": "2 Cr at 2.72 and 2.75 Å (93° apart)", "I2": "1 H at 1.91 Å and 1 Cr at 2.76 Å"}, "shortest_distances_of_other_pairs_Å": {"Cr–Cr": 3.98}, "lowest_mixture_of_other_formulas": [{"formula": "CrI3", "space_group": "P3_112", "share_of_atoms": 0.667, "formation_energy_eV_per_atom": -0.566, "structure_is_from": "the Materials Project"}, {"formula": "H2", "share_of_atoms": 0.167}, {"formula": "I2", "share_of_atoms": 0.167}], "energy_above_that_mixture_meV_per_atom": 69}, "notes_on_the_results": {"notes": ["Another state ties with parallel spins, which are shown by convention.", "Through its 6 I, Cr shares edges with 2 Cr.", "The strongest bonds, judged by their lengths, form layers, and the shortest contact between those is I–I at 4.03 Å.", "The magnetic order is undecided, since the lowest states are too close to rank with confidence.", "Occupations of the d shells' natural orbitals, out of 1 for each spin, with U = 1 eV on Cr: Cr, majority 0.99 × 3, 0.52 × 2 and minority 0.25, 0.24, 0.07, 0.06 × 2.", "The band gap is indirect, from Γ to the zone-boundary point k = (0, 1, 0). Both edges of the gap belong to the majority spin. The least direct gap within one spin lies at the zone-boundary point k = (0, 1, 0). Here k is in the reciprocal axes of the conventional cell."]}, "run_times": {"relaxation_and_ground_state": ["The learned potential PET-OMat, first guess at the structure, which DFT may not use (12 atoms): 14 s on 4 vCPUs (AMD EPYC).", "Our DFT code, r²SCAN+U+rVV10 single point, 3 runs (12 atoms, 24 k-points, spin-polarised): from 31 s to 33 s (both of those: light settings) on 4 vCPUs (Intel Xeon), summing to 97 s.", "Our DFT code, r²SCAN+U+rVV10 single point, 10 runs (spin-polarised, light settings): from 11 s (12 atoms, 36 k-points) to 51 s (48 atoms, 6 k-points) on 16 vCPUs (Intel Xeon), summing to 3.7 min.", "Our DFT code, r²SCAN+U+rVV10 relaxation, 4 runs (spin-polarised): from 23 s (12 atoms, 96 k-points, 2 steps) to 66 s (24 atoms, 48 k-points, 2 steps) on 16 vCPUs (Intel Xeon), summing to 2.6 min.", "Our DFT code, r²SCAN+U+rVV10 single point with band energies, 3 runs (12 atoms, spin-polarised): from 18 s (12 k-points, bands at 15 k-points) to 45 s (96 k-points, bands at 81 k-points) on 16 vCPUs (Intel Xeon), summing to 98 s.", "Our DFT code, r²SCAN+U+rVV10+SOC single point with band energies, 2 runs (12 atoms, 12 k-points): 29 s (with a search for the band edges over many further k-points) and 33 s (bands at 15 k-points) on 16 vCPUs (Intel Xeon).", "Together these used 2.5 vCPU-hours."]}}